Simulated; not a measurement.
{"formula": "BaSr2CaIn4", "space_group": "R-3m", "property": "plasma frequency and Fermi velocity", "method": {"name": "r²SCAN", "program": "The DFT code and BoltzTraP2 26.3.1", "known_error": "In our tests on 28 metals, its plasma frequencies missed the measured ones by 13% in the median and were mostly too high, most of all in the magnets Fe and FeSn, at 1.7 and 2.6 times the measured."}, "notes": ["BoltzTraP2 interpolated the bands from 1513 irreducible k-points. The sums over the Fermi surface are at 300 K, without spin–orbit coupling. The plasma frequency is Drude's, unscreened. All electrons are taken to have one mean free path λ, which isn't calculated. Correlations that make electrons heavier are left out."], "structure": {"cell": {"a": 5.734, "c": 28.248}, "sites": [["Ba", "3a", 0, 0, 0], ["Sr", "6c", 0, 0, 0.249], ["Ca", "3b", 0, 0, 0.5], ["In", "6c", 0, 0, 0.127], ["In", "6c", 0, 0, 0.3812]], "relaxed_in": "r²SCAN", "starting_structure": "a calculated one from the Alexandria database"}, "values": {"plasma_frequency_eV": 3.96, "rms_fermi_velocity_1e5_m_per_s": 6.33, "resistivity_times_mean_free_path_1e-16_ohm_m2": 21.7, "lowest_plasma_frequency_eV": 3.93, "highest_plasma_frequency_eV": 4.03, "resistivity_times_mean_free_path_along_best_axis_1e-16_ohm_m2": 21.3, "resistivity_times_mean_free_path_along_worst_axis_1e-16_ohm_m2": 21.9}, "ground_state": {"method": "r²SCAN", "program": "dft", "energy_above_hull_meV_per_atom": 55, "magnetic_order": "none"}, "notes_on_the_results": {"notes": ["The plasma frequency is 3.93 eV in the ab plane and 4.03 along c, with a root mean square of 3.96. On their own k-mesh, these sums have 0.50 states per eV and atom at the Fermi level.", "The resistivity times λ is 21.9 × 10⁻¹⁶ Ω m² in the ab plane and 21.3 along c, with a harmonic mean of 21.7."]}, "run_times": {"this_property": ["r²SCAN single point with band energies (8 atoms, 196 k-points, bands at 35 k-points): 17 s on 4 vCPUs (AMD EPYC).", "r²SCAN single point with band energies, 8 runs (8 atoms, 196 k-points): from 10 s (bands at 98 k-points) to 36 s (bands at 1,513 k-points) on 16 vCPUs (AMD EPYC), summing to 2.2 min.", "BoltzTraP2, band interpolation and Boltzmann transport, 5 runs (8 atoms, 6 bands): from 5 s (98 irreducible k-points) to 22 s (1,513 irreducible k-points) on 4 vCPUs (AMD EPYC), summing to 50 s.", "Together these used 40 vCPU-minutes."]}}